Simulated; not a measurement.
{"formula": "AgCd2GaTe4", "space_group": "I-42m", "property": "large polarons", "method": {"name": "r²SCAN+rVV10, by Fröhlich's model and Feynman's solution of it, from the band masses, the Born charges and the vibrations at Γ, with the response to a field in r²SCAN", "program": "dft", "known_error": "In our tests on six simple semiconductors and halides, the electrons' coupling lay within 20% of the value that follows from measurements in five (listed by Devreese, arXiv:cond-mat/0004497) and was half of it in CuCl (whose measured phonon we took from memory), and holes, edges of d or f bands and compounds of Pb, Bi or Po weren't tested."}, "notes": ["Spin–orbit coupling is left out. Where an edge is made of the levels of Te, other than s levels, it can change that carrier's mass severalfold, and the other values change with the mass.", "Masses are in electron masses, at the polar phonons' energy from each band edge, and α is the Fröhlich coupling. The model leaves out short-range forces, which can trap a carrier whatever its α.", "The remaining notes are on the crystal's structure and ground state.", "r²SCAN+rVV10 puts Cu's and Ag's filled d levels too high, so such a compound's gap is typically 0.6 to 1.1 eV too narrow, and can close.", "With spin–orbit coupling a gap in r²SCAN+rVV10 is usually too narrow, so it needn't be nearer the real one than the gap without."], "caution": "Some of these results are doubtful; see the notes after them.", "structure": {"cell": {"a": 6.426, "c": 12.538}, "sites": [["Ag", "2a", 0, 0, 0], ["Cd", "4d", 0, 0.5, 0.25], ["Ga", "2b", 0, 0, 0.5], ["Te", "8i", 0.2396, 0.2396, 0.3823]], "relaxed_in": "r²SCAN+rVV10", "starting_structure": "a guess, made by putting other elements into another crystal's structure, and relaxing or resizing it with learned potentials"}, "values": {"electron_frohlich_coupling": 0.219, "electron_polaron_binding_meV": 4.4, "electron_polaron_mass_m_e": 0.092, "hole_frohlich_coupling": 0.452, "hole_polaron_binding_meV": 9.1, "hole_polaron_mass_m_e": 0.39, "mean_longitudinal_polar_phonon_meV": 20}, "ground_state": {"method": "r²SCAN+rVV10", "program": "dft", "energy_above_hull_meV_per_atom": 6, "magnetic_order": "none"}, "notes_on_the_results": {"notes": ["ε∞ is 8.51 and ε₀ is 11.2, and 1/ε∞ − 1/ε₀, as a mean over directions, is 0.0281. The longitudinal polar modes that screen most lie between 14 and 26 meV.", "Electrons, at Γ: the conductivity mass is 0.089, and α uses ⟨√m⟩² = 0.087. Summed over the polar modes, α is 0.22, and with a mean phonon of 20 meV the length √(ħ/2mω) is 46.7 Å. The polaron is bound by 4.4 meV, and its mass is 0.092.", "Holes, at Γ: the conductivity mass is 0.36, and α uses ⟨√m⟩² = 0.37. Summed over the polar modes, α is 0.45, and with a mean phonon of 20 meV the length √(ħ/2mω) is 22.8 Å. The polaron is bound by 9.1 meV, and its mass is 0.39. With the band's anisotropy, the coupling adds to the polaron's mass, to first order, as α = 0.59 would in a round band. By direction and band, the masses run from about 0.083 to 0.69 or more, so one mass stands for them only roughly.", "Each band within 0.12 eV of an edge is calculated out to 0.4 Å⁻¹ from it, and interpolated smoothly between the calculated directions. The conductivity mass is from the carriers' mean squared speed in those bands, by Boltzmann's weights. Their kT is set to two fifths of the phonons' energy, so that a parabolic band's current would be carried at that energy.", "For the coupling and the range of masses, a band is taken as a parabola in each direction, which understates α and the polaron's mass where it flattens further out. Where it doesn't reach the phonons' energy, the parabola is fitted where it comes nearest to that, and is rough. In the coupling, a split-off band counts by its Boltzmann factor at 300 K, or is left out if it's over 0.04 eV away and flat in some direction. A polaron's mass is the conductivity mass times the factor that Feynman's whole solution gives for the ellipsoid that best fits its band.", "With so narrow a calculated gap, ε∞ and a light band's mass can be far off, and the polarons' values with them."]}, "run_times": {"this_property": ["r²SCAN+rVV10 finite-difference Γ-point phonons with their ground state (8 atoms, 5×5×5 k-mesh): 3.1 min on 16 vCPUs (AMD EPYC).", "r²SCAN DFPT permittivity and Born charges with their ground state (8 atoms, 5×5×5 k-mesh, 10×10×10 k-mesh for the field's response in a reduced basis): 3.5 min on 16 vCPUs (AMD EPYC).", "r²SCAN+rVV10 single point with band energies, 2 runs (8 atoms, 5×5×5 k-mesh): 39 s (bands at 49 k-points) and 3.6 min (bands at 169 k-points) on 4 vCPUs.", "Together these used 2.1 vCPU-hours."]}}